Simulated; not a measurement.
{"formula": "AuIn2", "space_group": "C2/m", "property": "plasma frequency and Fermi velocity", "method": {"name": "r²SCAN", "program": "The DFT code and BoltzTraP2 26.3.1", "known_error": "In our tests on 28 metals, its plasma frequencies missed the measured ones by 13% in the median and were mostly too high, most of all in the magnets Fe and FeSn, at 1.7 and 2.6 times the measured."}, "notes": ["BoltzTraP2 interpolated the bands from 3345 irreducible k-points. The sums over the Fermi surface are at 300 K, without spin–orbit coupling. The plasma frequency is Drude's, unscreened. All electrons are taken to have one mean free path λ, which isn't calculated. Correlations that make electrons heavier are left out."], "structure": {"cell": {"a": 9.816, "b": 4.121, "c": 8.02, "beta": 121.69}, "sites": [["Au", "4i", 0.1518, 0, 0.1874], ["In", "4i", 0.163, 0, 0.5576], ["In", "4i", 0.4091, 0, 0.1188]], "relaxed_in": "r²SCAN", "starting_structure": "a calculated one from the Alexandria database"}, "values": {"plasma_frequency_eV": 6.66, "rms_fermi_velocity_1e5_m_per_s": 11.1, "resistivity_times_mean_free_path_1e-16_ohm_m2": 13.0, "lowest_plasma_frequency_eV": 5.52, "highest_plasma_frequency_eV": 7.2, "resistivity_times_mean_free_path_along_best_axis_1e-16_ohm_m2": 11.3, "resistivity_times_mean_free_path_along_worst_axis_1e-16_ohm_m2": 17.7}, "ground_state": {"method": "r²SCAN", "program": "dft", "energy_above_hull_meV_per_atom": 87, "magnetic_order": "none"}, "notes_on_the_results": {"notes": ["The plasma frequency is 7.20 eV along b, 7.13 at 5° from [10−1] and 5.52 at 19° from [101], with a root mean square of 6.66. On their own k-mesh, these sums have 0.31 states per eV and atom at the Fermi level.", "The resistivity times λ is 11.3 × 10⁻¹⁶ Ω m² along b, 11.8 at 2° from [10−1] and 17.7 at 16° from [101], with a harmonic mean of 13.0.", "The remaining notes are on the crystal's structure and ground state.", "The crystal lies 87 meV per atom above another structure of this formula, a measured one (COD 9009001) in space group Fm-3m."]}, "run_times": {"this_property": ["r²SCAN single point with band energies (6 atoms, 320 k-points, bands at 164 k-points): 27 s on 4 vCPUs (Intel Xeon).", "r²SCAN single point with band energies, 7 runs (6 atoms, 320 k-points): from 12 s (bands at 320 k-points) to 31 s (bands at 1,673 k-points) on 16 vCPUs (Intel Xeon), summing to 2.4 min.", "BoltzTraP2, band interpolation and Boltzmann transport, 3 runs (6 atoms, 4 bands): from 14 s (164 irreducible k-points) to 24 s (1,107 irreducible k-points) on 4 vCPUs (AMD EPYC), summing to 59 s.", "BoltzTraP2, band interpolation and Boltzmann transport (6 atoms, 4 bands, 3,345 irreducible k-points): 32 s on 32 vCPUs (AMD EPYC).", "Together these used 62 vCPU-minutes."]}}